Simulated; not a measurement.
{"formula": "Hg2ZnS3", "space_group": "P3m1", "property": "large polarons", "method": {"name": "r²SCAN, by Fröhlich's model and Feynman's solution of it, from the band masses, the Born charges and the vibrations at Γ", "program": "dft", "known_error": "In our tests on six simple semiconductors and halides, the electrons' coupling lay within 20% of the value that follows from measurements in five (listed by Devreese, arXiv:cond-mat/0004497) and was half of it in CuCl (whose measured phonon we took from memory), and holes, edges of d or f bands and compounds of Pb, Bi or Po weren't tested."}, "notes": ["Spin–orbit coupling is left out. Where an edge is made of the levels of Hg, other than s levels, it can change that carrier's mass severalfold, and the other values change with the mass.", "Masses are in electron masses, at the polar phonons' energy from each band edge, and α is the Fröhlich coupling. The model leaves out short-range forces, which can trap a carrier whatever its α."], "caution": "Some of these results are doubtful; see the notes after them.", "values": {"electron_frohlich_coupling": 0.326, "electron_polaron_binding_meV": 9.1, "electron_polaron_mass_m_e": 0.069, "hole_frohlich_coupling": 0.992, "hole_polaron_binding_meV": 28, "hole_polaron_mass_m_e": 0.81, "mean_longitudinal_polar_phonon_meV": 28}, "structure": {"cell": {"a": 4.041, "c": 10.07}, "sites": [["Hg", "1a", 0, 0, 0], ["Hg", "1b", "1/3", "2/3", 0.3522], ["Zn", "1c", "2/3", "1/3", 0.67], ["S", "1a", 0, 0, 0.2503], ["S", "1b", "1/3", "2/3", 0.6041], ["S", "1c", "2/3", "1/3", 0.9]], "relaxed_in": "r²SCAN", "starting_structure": "a calculated one from the Alexandria database"}, "ground_state": {"method": "r²SCAN", "program": "dft", "energy_above_hull_meV_per_atom": 55, "magnetic_order": "none"}, "notes_on_the_results": {"notes": ["ε∞ is 8.47 and ε₀ is 16.7, and 1/ε∞ − 1/ε₀, as a mean over directions, is 0.0579. The longitudinal polar modes that screen most lie between 24 and 34 meV.", "Electrons, at Γ: the conductivity mass is 0.065, and α uses ⟨√m⟩² = 0.061. Summed over the polar modes, α is 0.33, and with a mean phonon of 28 meV the length √(ħ/2mω) is 47.2 Å. The polaron is bound by 9.1 meV, and its mass is 0.069.", "Holes, at Γ: the conductivity mass is 0.66, and α uses ⟨√m⟩² = 0.59, over 2 bands. Summed over the polar modes, α is 0.99, and with a mean phonon of 28 meV the length √(ħ/2mω) is 15.2 Å. The polaron is bound by 28.3 meV, and its mass is 0.81. With the band's anisotropy, the coupling adds to the polaron's mass, to first order, as α = 1.17 would in a round band. By direction and band, the masses run from about 0.056 to 3.2 or more, so one mass stands for them only roughly. The band is no ellipsoid, and by a rough estimate its warping could change the polaron's mass by a tenth to a fifth.", "Each band within 0.12 eV of an edge is calculated out to 0.4 Å⁻¹ from it, and interpolated smoothly between the calculated directions. The conductivity mass is from the carriers' mean squared speed in those bands, by Boltzmann's weights. Their kT is set to two fifths of the phonons' energy, so that a parabolic band's current would be carried at that energy.", "For the coupling and the range of masses, a band is taken as a parabola in each direction, which understates α and the polaron's mass where it flattens further out. Where it doesn't reach the phonons' energy, the parabola is fitted where it comes nearest to that, and is rough. In the coupling, a split-off band counts by its Boltzmann factor at 300 K, or is left out if it's over 0.04 eV away and flat in some direction. A polaron's mass is the conductivity mass times the factor that Feynman's whole solution gives for the ellipsoid that best fits its band.", "The lowest vibration at Γ, at 20 cm⁻¹, is too near zero to tell whether the crystal would distort.", "With so narrow a calculated gap, ε∞ and a light band's mass can be far off, and the polarons' values with them.", "The remaining notes are on the crystal's structure and ground state.", "In r²SCAN, a gap as narrow as this crystal's is often half the real one, or less."]}, "run_times": {"this_property": ["r²SCAN DFPT Γ-point phonons, permittivity and Born charges with their ground state (6 atoms, 243 k-points, further k-points of its own for the field's response): 54 s on 16 vCPUs (AMD EPYC).", "r²SCAN single point with band energies (6 atoms, 192 k-points, bands at 56 k-points): 15 s on 4 vCPUs (AMD EPYC).", "r²SCAN single point with band energies (6 atoms, 192 k-points, bands at 169 k-points): 13 s on 4 vCPUs (Intel Xeon).", "Together these used 16 vCPU-minutes."]}}